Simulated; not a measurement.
{"formula": "MgNi2IrB", "space_group": "P4/mmm", "property": "Bader charges", "method": {"name": "r²SCAN, with Bader's analysis of the density", "program": "our DFT code", "known_error": "In our tests on over 100 crystals, our DFT code's and VASP's mean charges of an element differed by 0.01 e in the median, and by about 0.3 e at most, in perchlorates, where our DFT code's match a calculation with all the electrons."}, "notes": ["A Bader charge is not an oxidation state: in a salt it's usually smaller, and in an alloy it also counts how the atoms share the space.", "Our own script averages the atoms' charges, and gives any maximum of the density on a bond between two like atoms of a non-metal or metalloid to those atoms.", "Electrons between the atoms, as in an electride, count as an atom's unless the density has a maximum there.", "The values leave out spin–orbit coupling."], "values": {"mean_charges_e": {"Mg": 1.63, "Ni": -0.14, "Ir": -1.13, "B": -0.21}, "mean_basin_volumes_Å3": {"Mg": 5.3, "Ni": 13.3, "Ir": 21.7, "B": 6.6}}, "structure": {"cell": {"a": 3.866, "c": 4.025}, "sites": [["Mg", "1a", 0, 0, 0], ["Ni", "2e", 0, 0.5, 0.5], ["Ir", "1c", 0.5, 0.5, 0], ["B", "1d", 0.5, 0.5, 0.5]], "relaxed_in": "r²SCAN", "starting_structure": "a calculated one from the Alexandria database"}, "ground_state": {"method": "r²SCAN", "program": "our DFT code", "energy_above_hull_meV_per_atom": 56, "magnetic_order": "none"}, "run_times": {"this_property": ["Our DFT code, r²SCAN single point with Bader charges (5 atoms, 1,452 k-points): 20 s on 4 vCPUs (AMD EPYC)."]}}